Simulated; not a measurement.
{"property": "formation energy and charge levels of a defect in a 2D semiconductor or insulator", "host": "monolayer WSSe (Janus 2H)", "formula": "WSSe", "defect": "an adatom of K on the Se face", "symbol": "K_ad", "series": ["Adatoms on the Se face, in monolayer WSSe, with what is put in changing", "Monolayers with K as an adatom, with the host changing"], "method": "Plane-wave PAW DFT in our DFT code, on a free-standing monolayer that repeats only in its plane, with no symmetry and no vibrations. r²SCAN+rVV10 made 66 rough relaxations in a cell of 48 sites at one k-point, from different sites, remade bonds, random moves and net spins, and from the lowest neutral shapes among 120 relaxations in a learned potential. The search had no starts from the learned potential PET-MAD. In 3,051 other cases its starts gave a neutral form over 0.1 eV (4% of a typical gap) below the other first starts' in 1.0%, and such a form of another defect in 2.4%. That test covered only neutral states. r²SCAN+rVV10 relaxed the lowest few at each charge in the main cell of 108 sites at Γ, and HSE06, which has no dispersion here, relaxed the lowest few of those, and each charge's shape at the next. r²SCAN+rVV10 also tried HSE06's lowest. rev-vdW-DF2 relaxed only r²SCAN+rVV10's lowest, or failing that HSE06's. Each of these three functionals has its own lattice, which is held. Forces were brought under 0.025 eV/Å. The charges from −2 to +2 were tried. The screened hybrid is a single point on HSE06's structure. It is r²SCAN with a share of exact exchange that follows the sheet's calculated screening, from 7% at short range to 100% at long range. Spin–orbit coupling is only in the values that name it, which are single points with any moment along the normal. Each listed charge's lowest state in the main cell was tested by our DFT code's search for lower electronic states. A charged cell is corrected to a lone defect by our own form of the dielectric-slab correction (after Komsa and others, Phys. Rev. X 4, 031044), with r²SCAN+rVV10's static polarisabilities and the far atoms' potentials.", "lab_check_and_known_error": "This kind missed its lab check for levels, sites and ionisation energies, and passed it for the type of doping. The levels were measured by tunnelling in Mo and W dichalcogenides on substrates, while these sheets are free, and are themselves uncertain by 0.1 to 0.35 eV. With spin–orbit shifts added, HSE06's one-electron levels missed 21 measured depths by 0.30 eV on average (14% of the gap, against a mark of 10%), mostly by being shallower, and ordered 87% of clearly different pairs rightly. Its charge transition levels missed 12 by 0.29 eV (15%), the screened hybrid's by 0.27 (14%), and both ordered only 55% rightly. HSE06 had the measured type of doping in 24 of 26 cases, and the site, shape or spin in 10 of 14, some of them measured on thicker crystals, and two hosts' ionisation energies missed by 3% on average. Before doubtful measurements were set aside those were 25 of 29, 10 of 15 and, for three hosts, 6%. No formation energy was checked against a measurement. In r²SCAN+rVV10, and mostly in Mo and W dichalcogenides, a cell about twice as large moved formation energies and levels by 0.02 eV on average (under 1% of the mean energy or gap), though a shallow carrier's can move by 0.2. In that functional VASP repeated 49 formation energies to 0.02 eV on average (0.7% of their mean size), and 99 levels to under 0.01 eV (0.3% of the gap). In 59 cases from across this kind, a search with three times the starts found an HSE06 state that was over 0.1 eV lower (4% of a typical gap) at 10 of 195 charges, by up to 0.85 eV, though at none in a Mo or W dichalcogenide.", "definitions": "A defect counts as named while its guests stay near their sites and no other atom leaves its own by most of a bond. Other defects of the same atoms, such as swaps, weren't searched in full. Charge transition levels are thermodynamic, between the lowest shapes and spins found at each charge, and include the weakly screened energy of charging a sheet in vacuum. Of the band gaps, only the screened hybrid's and G₀W₀'s have that energy too, so a level just beyond another method's edge (a negative depth) can be inside a free sheet's gap. The screened hybrid's depths can be a few tenths of an eV too large, as its gap is mostly wider than G₀W₀'s and lacks spin–orbit coupling. A substrate or a dielectric would narrow the gap, and make donors and acceptors shallower. A carrier spreads over the cell if its mean weight on the outer half of the atoms is over 60% of that on all. A charge that is only such a carrier isn't counted, and a method that doesn't hold a charge has no value for its levels. A defect that is positive at mid-gap acts as a donor, and one that is negative as an acceptor, while a neutral one may still be a deep trap. There two charges are given where a level lies within 0.1 eV, and a neutral defect's spread carrier counts as given up. The screening length is 2π times the in-plane polarisability. One-electron levels are Kohn–Sham eigenvalues above that method's valence band, aligned by the far atoms with no charge correction. They're among the ten bands on either side of the last filled one, less those that spread over the cell. Without spin or spin–orbit coupling each holds two electrons. HSE06's solid reservoirs have r²SCAN+rVV10's cells, which are scaled to its own minimum unless they hold layers, chains or molecules. In a limit that is rich in one of the host's elements, the monolayer sets the other's, and no further compound is considered. A method in which the monolayer is unstable against its elements has no such limits. Heights count from the bent sheet, and nearest atoms are in Å from the defect's middle, with z along the normal. Moments are Hirshfeld's. A small v is a vacancy.", "notes": ["At the charge +2, r²SCAN+rVV10 didn't hold a further hole at the defect.", "In HSE06 the level to the charge -1 lies well inside the conduction band, and isn't listed.", "At the charge -2, r²SCAN+rVV10 didn't hold a further electron at the defect."], "host_values": {"vacuum": "Energies count from the mean of the two faces' vacuum levels. In HSE06 that of the S face, at positive z, lies 0.74 eV above the Se face's.", "lattice_constants_Å": {"HSE06": [3.222], "r²SCAN+rVV10": [3.234], "rev-vdW-DF2": [3.238]}, "bonds_in_HSE06_Å": {"W–S": [2.41], "W–Se": [2.52]}, "band_gap_eV": {"HSE06": 2.24, "screened hybrid": 2.76, "r²SCAN+rVV10": 1.85, "rev-vdW-DF2": 1.74, "r²SCAN+rVV10 with spin–orbit coupling": 1.58, "G₀W₀ from r²SCAN, on HSE06's structure": 2.54}, "valence_band_from_the_vacuum_eV": {"HSE06": -5.82, "screened hybrid": -6.12, "r²SCAN+rVV10": -5.67, "rev-vdW-DF2": -5.64, "r²SCAN+rVV10 with spin–orbit coupling": -5.43}, "static_screening_length_in_r²SCAN+rVV10_Å": 41.2, "formation_energy_eV_per_formula_unit": {"HSE06": -2.31, "r²SCAN+rVV10": -2.05, "rev-vdW-DF2": -1.95}}, "formation_energy_when_neutral_eV": {"caution": "Some of these results are doubtful; see the notes after them.", "from bcc K": {"HSE06": 0.14, "r²SCAN+rVV10": -0.22, "rev-vdW-DF2": -0.1}, "notes_on_the_results": {"caution": ["A carrier spreads over the cell, so this value depends on the cell's size. In r²SCAN+rVV10 it moves by +0.21 eV from Γ to the zone's boundary."]}}, "energy_released_as_the_free_neutral_atom_joins_the_sheet_eV": {"HSE06": 0.7, "r²SCAN+rVV10": 1.14, "rev-vdW-DF2": 0.93}, "charge_with_the_Fermi_level_at_mid_gap": {"HSE06": "+1", "screened hybrid": "+1", "r²SCAN+rVV10": "+1", "rev-vdW-DF2": "+1"}, "charges_stable_within_the_gap": {"HSE06": [1, 0], "screened hybrid": [1, 0]}, "charge_transition_levels": [{"transition": "(+1/0)", "caution": "Some of these results are doubtful; see the notes after them.", "from_the_vacuum_eV": {"HSE06": -4.01, "screened hybrid": -4.07, "r²SCAN+rVV10": -4.18, "rev-vdW-DF2": -4.33, "r²SCAN+rVV10 with spin–orbit coupling": -4.21}, "above_the_valence_band_eV": {"HSE06": 1.8, "screened hybrid": 2.04, "r²SCAN+rVV10": 1.49, "rev-vdW-DF2": 1.31, "r²SCAN+rVV10 with spin–orbit coupling": 1.22}, "below_the_conduction_band_eV": {"HSE06": 0.44, "screened hybrid": 0.72, "r²SCAN+rVV10": 0.37, "rev-vdW-DF2": 0.43, "r²SCAN+rVV10 with spin–orbit coupling": 0.36}, "notes_on_the_results": {"caution": ["A carrier spreads over the cell, so this is a shallow, band-like level whose depth is mostly set by the cell's size, above all in the screened hybrid. In r²SCAN+rVV10 it moves by +0.21 eV from Γ to the zone's boundary."]}}], "agreement_of_the_methods": "HSE06, r²SCAN+rVV10 and rev-vdW-DF2 disagree on the sign of the formation energy from the elements, and span 0.36 eV, or 164% of the largest. HSE06, screened hybrid, r²SCAN+rVV10 and rev-vdW-DF2 agree on its charge at mid-gap. From the vacuum, the 4 functionals' (+1/0) levels span 0.32 eV, or 14% of HSE06's gap.", "states": [{"charge": 1, "method": "HSE06", "net_spin_μB": 0, "structure": "One K lies 2.77 Å beyond the sheet's outer plane of atoms, in line with a site of W along the normal, with 3 Se at 3.35 Å.", "Bader_charges_e": ["K +0.92"], "one_electron_levels_in_the_gap_eV": {"HSE06": [], "r²SCAN+rVV10 with spin–orbit coupling": []}, "charge_correction_eV": 1.13, "nearest_atoms": ["K 0.00 0.00 -4.39", "Se -1.62 -0.94 -1.61", "Se 0.00 1.88 -1.61", "Se 1.63 -0.94 -1.61", "W 0.00 0.00 0.07"], "next_states_found": [{"higher_by_eV": {"HSE06": 0.03}, "net_spin_μB": 0, "structure": "One K lies 2.82 Å beyond the sheet's outer plane of atoms, in a hollow, with 3 Se at 3.39 Å."}]}, {"charge": 0, "method": "HSE06", "net_spin_μB": 1, "structure": "One K lies 2.62 Å beyond the sheet's outer plane of atoms, in line with a site of W along the normal, with 3 Se at 3.24 Å and 1 W at 4.32 Å.", "largest_moments_μB": ["W 0.19", "W 0.07", "W 0.07", "W 0.07", "W 0.07", "W 0.06", "W 0.05"], "Bader_charges_e": ["K +0.89"], "electrons_spread_over_the_cell": 1, "one_electron_levels_in_the_gap_eV": {"HSE06": [], "r²SCAN+rVV10 with spin–orbit coupling": []}, "nearest_atoms": ["K 0.00 0.00 -4.23", "Se 1.63 -0.94 -1.60", "Se -1.63 -0.94 -1.60", "Se 0.00 1.88 -1.60", "W 0.00 0.00 0.08"], "next_states_found": [{"higher_by_eV": {"HSE06": 0.04}, "net_spin_μB": 1, "structure": "One K lies 2.64 Å beyond the sheet's outer plane of atoms, in a hollow, with 3 Se at 3.25 Å."}]}], "lowest_neutral_shapes_of_the_search": [{"method": "r²SCAN+rVV10, roughly, in the small cell", "above_the_lowest_eV": 0.0, "net_spin_μB": 1, "structure": "One K lies 2.54 Å beyond the sheet's outer plane of atoms, in line with a site of W along the normal, with 3 Se at 3.14 and 3.19 (×2) Å and 1 W at 4.23 Å."}, {"method": "r²SCAN+rVV10, roughly, in the small cell", "above_the_lowest_eV": 0.04, "net_spin_μB": 1, "structure": "One K lies 2.60 Å beyond the sheet's outer plane of atoms, in a hollow, with 3 Se at 3.17, 3.21 and 3.23 Å."}], "run_times": ["r²SCAN+rVV10 single point in our DFT code (48 atoms): 16 s on 4 vCPUs (AMD EPYC).", "r²SCAN+rVV10 rough relaxations of the search, up to eight in turn, in our DFT code, 14 runs (49 atoms): 108 to 11,875 s each on 4 vCPUs (AMD EPYC 9755).", "relaxations with a learned potential, and not DFT (49 atoms): 2 s on one shared H100.", "r²SCAN+rVV10 single point in our DFT code, 4 runs (108 to 109 atoms): 33 to 156 s each on 16 vCPUs (AMD EPYC, AMD EPYC 9755).", "r²SCAN+rVV10 relaxation in our DFT code, 11 runs (109 atoms): 70 to 1,511 s each on 16 vCPUs (AMD EPYC 9755, Intel Xeon 6975P-C).", "HSE06 single point in our DFT code (108 atoms): 14 s on one H200.", "HSE06 relaxation in our DFT code, 7 runs (109 atoms): 14 to 32 s each on one H100.", "HSE06 search for a lower electronic state in our DFT code, 5 runs (109 atoms): 42 to 269 s each on one H100.", "r²SCAN+rVV10 search for a lower electronic state in our DFT code, 4 runs (109 atoms): 539 to 2,026 s each on 16 vCPUs (AMD EPYC 9755).", "screened hybrid single point in our DFT code (108 atoms): 34 s on one H200.", "screened hybrid single point with a search for a lower electronic state in our DFT code, 3 runs (109 atoms): 41 to 128 s each on one H100.", "rev-vdW-DF2 single point in our DFT code (108 atoms): 26 s on 16 vCPUs (AMD EPYC).", "rev-vdW-DF2 relaxation with a search for a lower electronic state in our DFT code, 3 runs (109 atoms): 91 to 343 s each on 16 vCPUs (AMD EPYC 9755).", "r²SCAN+rVV10 spin–orbit single point in our DFT code (108 atoms): 15 s on one H200.", "r²SCAN+rVV10 spin–orbit single point with a search for a lower electronic state in our DFT code, 2 runs (109 atoms): 20 to 47 s each on one H100."]}